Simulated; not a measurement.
{"formula": "Sr3ScCrO6", "space_group": "R-3c", "property": "relaxed structure and formation energy", "method": {"name": "r²SCAN+U (U = 1 eV on Cr)", "program": "dft", "known_error": "On oxides and halides with a U in our tests, it missed measured formation enthalpies by 0.03 eV per atom and volumes by 1% on average. Its competing phases and elements may have used any of our builds. Put on one zero, their energies agreed within 0.13 meV per atom in nine of ten, but about one magnetic run in fifty ended in another state."}, "notes": ["A learned potential took the relaxation's first steps, and DFT finished it. No distortion of lower symmetry was looked for, except any that an order of spins or orbitals brings, so the crystal may be unstable against one.", "The hull is built from a list of measured and predicted phases of these elements, in the same method. Most of those were relaxed by a learned potential and then loosely by DFT, which in a few left the potential's cell as it was.", "The energies of the metals with a U, and of O₂, F₂ and Cl₂, each have a shift that is fitted to measured formation enthalpies.", "The formation energy is relative to fcc Sr (ferromagnetic in r²SCAN, unlike the real metal; the moments lower that metal by about 8 meV per Sr atom), hcp Sc (ferromagnetic in r²SCAN, unlike the real metal; the moments lower that metal by about 40 meV per Sc atom), Cr's fitted energy and O₂'s fitted energy.", "Our list of phases has no other structure of this formula, so none was compared.", "In our tests on oxides, the gap in r²SCAN with a U missed measured ones by 0.5 eV on average, and was about as often too wide as too narrow.", "r²SCAN+U can choose the wrong magnetic order, or give one to a crystal that really has none."], "structure": {"cell": {"a": 9.696, "c": 10.926}, "sites": [["Sr", "18e", 0.3659, 0, 0.25], ["Sc", "6a", 0, 0, 0.25], ["Cr", "6b", 0, 0, 0], ["O", "36f", 0.0194, 0.1698, 0.3846]], "relaxed_in": "r²SCAN+U (U = 1 eV on Cr)", "before_relaxation": {"source": "a calculated one from the Materials Cloud three-dimensional crystals database, as copied in the data set Massive Atomic Diversity", "space_group": "R-3c", "cell": {"a": 9.61, "c": 10.844}, "sites": [["Sr", "18e", 0.3659, 0, 0.25], ["Sc", "6a", 0, 0, 0.25], ["Cr", "6b", 0, 0, 0], ["O", "36f", 0.019, 0.17, 0.3852]]}}, "values": {"formation_energy_eV_per_atom": -3.193, "energy_above_hull_meV_per_atom": 0, "band_gap_eV": 3.31, "gap_is_direct": false, "least_direct_gap_eV": 3.36, "density_g_per_cm3": 5.11, "volume_Å3_per_atom": 13.48, "magnetic_order": "antiferromagnetic", "kind_of_order_is_decided_in_this_method": true, "net_moment_μB_per_formula_unit": 0.0, "dimensions_of_bonding": 3, "is_polar": false, "nearest_neighbours_Å": {"Cr–O": 2.01, "Sc–O": 2.14, "Sr–O": 2.48}, "neighbours": {"Sr": "8 O at 2.48 to 2.72 Å", "Sc": "6 O at 2.14 Å [ScO₆ trigonal prism]", "Cr": "6 O at 2.01 Å [CrO₆ octahedron, angles 85 to 95°]", "O": "1 Cr at 2.01 Å, 1 Sc at 2.14 Å (Cr–O–Sc 82°) and 4 Sr at 2.48 to 2.72 Å"}, "shortest_distances_of_other_pairs_Å": {"Sc–Cr": 2.73, "Sr–Cr": 3.22, "Sr–Sc": 3.55, "Sr–Sr": 3.58}, "lowest_mixture_of_other_formulas": [{"formula": "SrO", "space_group": "Fm-3m", "share_of_atoms": 0.364, "formation_energy_eV_per_atom": -3.05, "structure_is_from": "the Materials Project"}, {"formula": "SrCr2O4", "space_group": "Pmmn", "share_of_atoms": 0.318, "formation_energy_eV_per_atom": -2.66, "structure_is_from": "the Materials Project"}, {"formula": "SrSc2O4", "space_group": "Pnma", "share_of_atoms": 0.318, "formation_energy_eV_per_atom": -3.732, "structure_is_from": "the Materials Project"}], "energy_above_that_mixture_meV_per_atom": -51}, "notes_on_the_results": {"notes": ["Through its 8 O, Sr shares faces with 4 Sr and 2 Cr, edges with 4 Sr and 3 Sc, and corners with 4 Sr, 2 Sc and 2 Cr. Through its 6 O, Sc shares faces with 2 Cr, edges with 9 Sr, and corners with 6 Sr. Through its 6 O, Cr shares faces with 6 Sr and 2 Sc, and corners with 6 Sr.", "The relaxed crystal is itself among the listed phases, one built by analogy with a form of Sr₃NiScO₆.", "Occupations of the d shells' natural orbitals, out of 1 for each spin, with U = 1 eV on Cr: Cr, majority 0.98 × 2, 0.96, 0.32 × 2 and minority 0.25 × 2, 0.12, 0.10 × 2.", "The band gap is indirect, from the zone-boundary point k = (0, 1, 0.5) to the zone-boundary point k = (0.5, 0, 0.5). The least direct gap lies at the zone-boundary point k = (0.5, 0, 0.5). Here k is in the reciprocal axes of the conventional cell."]}, "run_times": {"relaxation_and_ground_state": ["The learned potential PET-OMat, first guess at the structure, which DFT may not use (22 atoms): 12 s on 4 vCPUs (AMD EPYC).", "r²SCAN+U single point, 4 runs (22 atoms, spin-polarised): from 13 s (54 k-points, light settings) to 20 s (54 k-points) on 4 vCPUs (AMD EPYC), summing to 63 s.", "r²SCAN+U single point, 6 runs (spin-polarised): from 11 s (22 atoms, 128 k-points) to 35 s (44 atoms, 32 k-points, light settings) on 16 vCPUs (AMD EPYC), summing to 2.2 min.", "r²SCAN+U relaxation (22 atoms, 54 k-points, spin-polarised, 5 steps): 14 s on 16 vCPUs (AMD EPYC).", "r²SCAN+U single point (22 atoms, 54 k-points, light settings): 10 s on 4 vCPUs (AMD EPYC).", "r²SCAN+U single point with band energies, 2 runs (22 atoms, 128 k-points, spin-polarised): 19 s (bands at 32 k-points) and 25 s (bands at 55 k-points) on 16 vCPUs (AMD EPYC).", "Together these used 56 vCPU-minutes."]}}